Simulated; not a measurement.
{"series": "Planar faults in fcc Cu", "what_changes": "the fault or slip", "about": "These values are gathered from the members' own records, and the series may have further members that aren't given here. A pair of members is compared in the methods that have both. The methods disagree on it if two put it in opposite orders, each by more than any stated margin, and it's otherwise too close to tell if one is within that margin. Signs are counted likewise. A percentage is null where the mean size is within the margin. Agreement between methods doesn't show that they're right.", "quantities": [{"quantity": "the fault's energy, in mJ/m²", "methods_and_checks": ["r²SCAN relaxed a member in our DFT code, with plane waves and PAW, and any other functional is a single point on that structure, scaled to its own volume but for HSE06 and TASK. Against measured intrinsic faults in eight fcc metals, three of them from compilations, the median error was 7% (11 mJ/m²) in r²SCAN, 9% in PBEsol and 21% in RPBE. Other stackings weren't checked, nor any hcp metal but Co."], "members": [{"member": "coherent twin boundary on (1 1 1)", "r2SCAN": 24.3, "PBEsol": 22.5, "RPBE": 19.8, "LDA": 23.8}, {"member": "extrinsic stacking fault on (1 1 1)", "r2SCAN": 52.7, "PBEsol": 49.2, "RPBE": 42.0, "LDA": 52.4, "r2SCAN in VASP": 49.9}, {"member": "inclusion of four hexagonally stacked layers on (1 1 1)", "r2SCAN": 106.0, "PBEsol": 99.2, "RPBE": 82.6, "LDA": 106.0}, {"member": "intrinsic stacking fault on (1 1 1)", "r2SCAN": 50.4, "PBEsol": 47.0, "RPBE": 39.7, "LDA": 50.2}, {"member": "twin lamella three spacings thick on (1 1 1)", "r2SCAN": 48.5, "PBEsol": 44.6, "RPBE": 39.8, "LDA": 47.0}], "agreement": {"margin": 2.0, "all methods": {"on_each_member's_sign": {"agree": 5, "disagree": 0}, "on_each_pair's_order": {"agree": 9, "disagree": 0, "too_close_to_tell": 1}}, "PBEsol against r2SCAN": {"on_each_member's_sign": {"agree": 5, "disagree": 0}, "on_each_pair's_order": {"agree": 9, "disagree": 0, "too_close_to_tell": 1}, "mean_difference": -3.88, "mean_absolute_difference_as_percent_of_the_mean_size": 6.9, "mean_absolute_difference_in_changes_between_members_as_percent_of_their_mean_size": 6.3}, "RPBE against r2SCAN": {"on_each_member's_sign": {"agree": 5, "disagree": 0}, "on_each_pair's_order": {"agree": 9, "disagree": 0, "too_close_to_tell": 1}, "mean_difference": -11.6, "mean_absolute_difference_as_percent_of_the_mean_size": 20.6, "mean_absolute_difference_in_changes_between_members_as_percent_of_their_mean_size": 23.7}, "LDA against r2SCAN": {"on_each_member's_sign": {"agree": 5, "disagree": 0}, "on_each_pair's_order": {"agree": 9, "disagree": 0, "too_close_to_tell": 1}, "mean_difference": -0.5, "mean_absolute_difference_as_percent_of_the_mean_size": 0.9, "mean_absolute_difference_in_changes_between_members_as_percent_of_their_mean_size": 2.0}}}]}